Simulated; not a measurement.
{"formula": "Ba2Zn2Sn3", "space_group": "Cmcm", "property": "electric field gradients and quadrupole couplings", "method": {"name": "r²SCAN", "program": "dft", "known_error": "In our tests on 74 crystals, 83 quadrupole couplings of various elements lay typically 10% from the measured ones, and within 25% four times in five, though small ones can be far off."}, "notes": ["The gradients are for atoms at rest. Vzz is the tensor's principal value of largest size. A coupling is the size of eQVzz/h, for the isotope's tabulated quadrupole moment Q (Stone, IAEA, INDC(NDS)-0833, 2021). A site's number counts its element's sites in the structure's order.", "Spin–orbit coupling is left out, which can move the gradients at and beside Sn. In our tests it moved some heavy elements' by next to nothing, and Bi's in Bi₂Se₃ by over half.", "At Ba1, Ba2, Sn1 and Sn2, a coarser mesh of k-points may change the gradient by up to a quarter, or by 0.04 × 10²¹ V/m² where it is small."], "caution": "Some of these results are doubtful; see the notes after them.", "values": {"sites": {"Ba1": {"Vzz_1e21_V_per_m2": -3.83, "asymmetry": 0.84, "isotope": "137Ba", "quadrupole_coupling_size_MHz": 21.9, "highest_NQR_line_MHz": 12.1}, "Ba2": {"Vzz_1e21_V_per_m2": 2.67, "asymmetry": 0.45, "isotope": "137Ba", "quadrupole_coupling_size_MHz": 15.2, "highest_NQR_line_MHz": 7.86}, "Zn": {"Vzz_1e21_V_per_m2": -2.6, "asymmetry": 0.6, "Vzz_axis": "at 30° to its shortest bond (to Zn)", "isotope": "67Zn", "quadrupole_coupling_size_MHz": 7.66, "highest_NQR_line_MHz": 2.17}, "Sn1": {"Vzz_1e21_V_per_m2": 11.0, "asymmetry": 0.91}, "Sn2": {"Vzz_1e21_V_per_m2": -18.0, "asymmetry": 0.48}}}, "structure": {"cell": {"a": 5.286, "b": 20.846, "c": 7.468}, "sites": [["Ba", "4c", 0, 0.0472, 0.25], ["Ba", "4c", 0, 0.8376, 0.25], ["Zn", "8f", 0, 0.3122, 0.5724], ["Sn", "4c", 0, 0.223, 0.25], ["Sn", "8f", 0, 0.4343, 0.0612]], "relaxed_in": "r²SCAN", "starting_structure": "a guess, made by putting other elements into a known structure and scaling its cell"}, "ground_state": {"method": "r²SCAN", "program": "dft", "energy_above_hull_meV_per_atom": 94, "magnetic_order": "none"}, "notes_on_the_results": {"notes": ["Where the asymmetry is near 1, Vzz's sign and axis say little."]}, "run_times": {"this_property": ["r²SCAN single point with electric field gradients, 2 runs (14 atoms): 15 s (240 k-points) and 21 s (450 k-points) on 16 vCPUs (AMD EPYC)."]}}